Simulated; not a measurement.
{"series": "2 H at the O vacancy of amorphous InGaZnO₄ in a stack of amorphous Al₂O₃ on amorphous InGaZnO₄, by its depth at interface 1, amorphous InGaZnO₄ under amorphous Al₂O₃", "what_changes": "its depth, and with it the local bonds and strain, which differ from site to site", "about": "These values are gathered from the members' own records, and the series may have further members that aren't given here. A pair of members is compared in the methods that have both. The methods disagree on it if two put it in opposite orders, each by more than any stated margin, and it's otherwise too close to tell if one is within that margin. Signs are counted likewise. A percentage is null where the mean size is within the margin. Agreement between methods doesn't show that they're right.", "quantities": [{"quantity": "the binding energy against the free atoms or radicals, in eV, with the Fermi level at mid-gap in amorphous InGaZnO₄", "methods_and_checks": ["Plane-wave PAW DFT, with waves that fade out about a cutoff of 510 eV and end at 561, the one k-point (¼, ¼, ¼) and 0.01 eV of Gaussian smearing. The meta-GGA r²SCAN and the screened hybrid HSE06 each relaxed all the atoms, at a fixed lattice. The learned potential PET-MAD proposed the forms. Each defect is in its lowest held charge, and a group such as OH is whole unless a note says otherwise. A layer's band edges are calculated apart, in the same functional on a k-mesh, and lined up by the potential at its inner atoms. They are the bulk material's, and lack a thin layer's confinement, though a monolayer's are those of the lone sheet. A crystal's have r²SCAN's shift from spin–orbit coupling, which nothing else has, and a glass's lie in the tails of its bands. Against 10 measured activation energies of H₂'s reaction with dangling bonds and of the H's loss, with zero-point terms, HSE06 was 0.35 eV off on average (16% of their size). That missed our marks, but beat predicting no change between like cases. The others' mean misses were: HISS 0.36 eV (17%), r²SCAN 0.39 eV (18%). At the Si and Ge of a channel, its barriers counted from H₂ in the gas were on average 0.33 eV too low (21%), and its energies to free an H atom 0.48 eV too high (18%). Some of the measured barriers count from H₂ dissolved in the oxide, which could move that first error by 0.1 eV (6%) either way. Those are all in Si, SiGe, SiC or SiO₂, and no other material's, passivant's or step's energy was checked. r²SCAN's anharmonic X–H stretches were on average 2.6% from 12 measured ones, some of them on free surfaces. That failed our check, as it did no better between like cases than predicting no change. Against 10 measured levels of dangling bonds at Si and SiC under SiO₂, HSE06 was 0.58 eV off on average (28% of the gap). That failed our check, as it did no better between like cases than predicting no change. On Si its +1/0 levels were on average 0.31 eV too low (28%), and its 0/−1 levels 0.13 eV too high (12%). On SiC those of a C adatom over a second-layer C, which may not be the measured centre, were 2.01 eV too high (62%). Against 46 measured levels of main-group defects in bulk crystals, placed in the middle of such stacks' channels, HSE06 gave a value for 43, and was 0.13 eV off on average (7% of the gap). That missed our marks, but beat predicting no change between like cases. Against 24 measured levels of transition metals placed likewise, HSE06 was 0.18 eV off on average (13% of the gap). That passed our check. Against 9 measured levels in insulators, which are less surely assigned, HSE06 gave a value for 7, and was 0.54 eV off on average (8% of the insulator's calculated gap), mostly too low. That missed our marks, but beat predicting no change between like cases. Against 36 measured valence offsets at insulators, HSE06 was 0.73 eV off on average (36% of their size), mostly too low. That missed our marks, but beat predicting no change between like cases. HSE06's isotropic hyperfine couplings were a median of 22% from 9 measured ones. That missed our marks, but beat predicting no change between like cases. For amorphous Al₂O₃ on amorphous InGaZnO₄, the HSE06 barrier for holes from amorphous InGaZnO₄ into amorphous Al₂O₃, as a mean over its interfaces, is 1.21 eV (127%) under one laboratory's measurement, and has the opposite sign, so which side's band edge is the higher is probably wrong here."], "members": [{"member": "at a depth of 0.2 Å (O216, which was bonded to one Al, one Ga and one Zn)", "note": "At mid-gap HSE06 has the charge +2 when bare, and +4 with the passivant. In HSE06's charge +4 the passivant has left the vacancy's neighbours, and bonds only to O106 and O193. That charge's energies and levels are those of the open vacancy with the passivant beside it. Bare: In r²SCAN charge +2 lies 0.15 eV lower, by its relaxation alone, once the defect has moved to a site nearby, which isn't counted here. With the passivant: In HSE06 these atoms have left their sites in the clean stack, by up to 2.9 Å: in charge +4, Ga11. The energies and levels of such a charge include that rearrangement.", "HSE06": 7.23, "HISS": 7.44, "r²SCAN": 6.62}, {"member": "at a depth of 1.5 Å (O117, which was bonded to two In and one Ga)", "note": "At mid-gap HSE06 has the charge +2 when bare, and +4 with the passivant. In HSE06's charge +4 the passivant has left the vacancy's neighbours, and bonds only to O78 and O130. That charge's energies and levels are those of the open vacancy with the passivant beside it. In HSE06's charge +3 the passivant has left the vacancy's neighbours, and bonds only to O78 and O130. That charge's energies and levels are those of the open vacancy with the passivant beside it. Bare: In r²SCAN charge +2 lies 1.22 eV lower, by its relaxation alone, once the defect has moved to a site nearby, which isn't counted here. With the passivant: In HSE06's charge +4 the stack has rebonded well beyond the defect, and an atom over 5 Å away has moved by over 1 Å. Its energy and levels include that rearrangement.", "HSE06": 7.27, "HISS": 7.66, "r²SCAN": 6.57}, {"member": "at a depth of 2.4 Å (O74, which was bonded to two Ga and one Zn)", "note": "At mid-gap HSE06 has the charge +2 when bare, and +4 with the passivant. In HSE06's charge +4 the passivant has left the vacancy's neighbours, and bonds only to O268 and O83. The stack's own O268 lies within 1.2 Å of the vacant site, so that charge's energies and levels aren't those of an open vacancy. Bare: In r²SCAN charge +2 lies 0.78 eV lower, by its relaxation alone, once the defect has moved to a site nearby, which isn't counted here. With the passivant: In r²SCAN charge +4 lies 1.04 eV lower, by its relaxation alone, once the defect has moved to a site nearby, which isn't counted here. With the passivant: In HSE06 these atoms have left their sites in the clean stack, by up to 2.3 Å: in charge +4, O268. The energies and levels of such a charge include that rearrangement."}, {"member": "at a depth of 6.4 Å (O75, which was bonded to two In and two Zn)", "note": "At mid-gap HSE06 has the charge +2 when bare, and +4 with the passivant. In HSE06's charge +4 the passivant has left the vacancy's neighbours, and bonds only to O258 and O227. That charge's energies and levels are those of the open vacancy with the passivant beside it. Bare: In HSE06's charge +2 every held start rebonded, so that the defect left the site at which it was made, or spread into the glass. A level to a charge that stayed includes that rearrangement, which needn't be undone when the carrier returns. With the passivant: In HSE06 these atoms have left their sites in the clean stack, by up to 1.5 Å: in charge +2, In30. The energies and levels of such a charge include that rearrangement. With the passivant: In charge +2 the atoms ended in different forms in HSE06 and r²SCAN, so part of their difference is one of structure.", "HSE06": 7.39, "HISS": 7.71, "r²SCAN": 6.71}]}, {"quantity": "the energy that passivation takes up, in eV, with atoms exchanged with their elements and the Fermi level at mid-gap in amorphous InGaZnO₄", "methods_and_checks": ["Plane-wave PAW DFT, with waves that fade out about a cutoff of 510 eV and end at 561, the one k-point (¼, ¼, ¼) and 0.01 eV of Gaussian smearing. The meta-GGA r²SCAN and the screened hybrid HSE06 each relaxed all the atoms, at a fixed lattice. The learned potential PET-MAD proposed the forms. Each defect is in its lowest held charge, and a group such as OH is whole unless a note says otherwise. A layer's band edges are calculated apart, in the same functional on a k-mesh, and lined up by the potential at its inner atoms. They are the bulk material's, and lack a thin layer's confinement, though a monolayer's are those of the lone sheet. A crystal's have r²SCAN's shift from spin–orbit coupling, which nothing else has, and a glass's lie in the tails of its bands. Against 10 measured activation energies of H₂'s reaction with dangling bonds and of the H's loss, with zero-point terms, HSE06 was 0.35 eV off on average (16% of their size). That missed our marks, but beat predicting no change between like cases. The others' mean misses were: HISS 0.36 eV (17%), r²SCAN 0.39 eV (18%). At the Si and Ge of a channel, its barriers counted from H₂ in the gas were on average 0.33 eV too low (21%), and its energies to free an H atom 0.48 eV too high (18%). Some of the measured barriers count from H₂ dissolved in the oxide, which could move that first error by 0.1 eV (6%) either way. Those are all in Si, SiGe, SiC or SiO₂, and no other material's, passivant's or step's energy was checked. r²SCAN's anharmonic X–H stretches were on average 2.6% from 12 measured ones, some of them on free surfaces. That failed our check, as it did no better between like cases than predicting no change. Against 10 measured levels of dangling bonds at Si and SiC under SiO₂, HSE06 was 0.58 eV off on average (28% of the gap). That failed our check, as it did no better between like cases than predicting no change. On Si its +1/0 levels were on average 0.31 eV too low (28%), and its 0/−1 levels 0.13 eV too high (12%). On SiC those of a C adatom over a second-layer C, which may not be the measured centre, were 2.01 eV too high (62%). Against 46 measured levels of main-group defects in bulk crystals, placed in the middle of such stacks' channels, HSE06 gave a value for 43, and was 0.13 eV off on average (7% of the gap). That missed our marks, but beat predicting no change between like cases. Against 24 measured levels of transition metals placed likewise, HSE06 was 0.18 eV off on average (13% of the gap). That passed our check. Against 9 measured levels in insulators, which are less surely assigned, HSE06 gave a value for 7, and was 0.54 eV off on average (8% of the insulator's calculated gap), mostly too low. That missed our marks, but beat predicting no change between like cases. Against 36 measured valence offsets at insulators, HSE06 was 0.73 eV off on average (36% of their size), mostly too low. That missed our marks, but beat predicting no change between like cases. HSE06's isotropic hyperfine couplings were a median of 22% from 9 measured ones. That missed our marks, but beat predicting no change between like cases. For amorphous Al₂O₃ on amorphous InGaZnO₄, the HSE06 barrier for holes from amorphous InGaZnO₄ into amorphous Al₂O₃, as a mean over its interfaces, is 1.21 eV (127%) under one laboratory's measurement, and has the opposite sign, so which side's band edge is the higher is probably wrong here."], "members": [{"member": "at a depth of 0.2 Å (O216, which was bonded to one Al, one Ga and one Zn)", "note": "At mid-gap HSE06 has the charge +2 when bare, and +4 with the passivant. In HSE06's charge +4 the passivant has left the vacancy's neighbours, and bonds only to O106 and O193. That charge's energies and levels are those of the open vacancy with the passivant beside it. Bare: In r²SCAN charge +2 lies 0.15 eV lower, by its relaxation alone, once the defect has moved to a site nearby, which isn't counted here. With the passivant: In HSE06 these atoms have left their sites in the clean stack, by up to 2.9 Å: in charge +4, Ga11. The energies and levels of such a charge include that rearrangement.", "HSE06": -2.7, "HISS": -2.92, "r²SCAN": -1.96}, {"member": "at a depth of 1.5 Å (O117, which was bonded to two In and one Ga)", "note": "At mid-gap HSE06 has the charge +2 when bare, and +4 with the passivant. In HSE06's charge +4 the passivant has left the vacancy's neighbours, and bonds only to O78 and O130. That charge's energies and levels are those of the open vacancy with the passivant beside it. In HSE06's charge +3 the passivant has left the vacancy's neighbours, and bonds only to O78 and O130. That charge's energies and levels are those of the open vacancy with the passivant beside it. Bare: In r²SCAN charge +2 lies 1.22 eV lower, by its relaxation alone, once the defect has moved to a site nearby, which isn't counted here. With the passivant: In HSE06's charge +4 the stack has rebonded well beyond the defect, and an atom over 5 Å away has moved by over 1 Å. Its energy and levels include that rearrangement."}, {"member": "at a depth of 2.4 Å (O74, which was bonded to two Ga and one Zn)", "note": "At mid-gap HSE06 has the charge +2 when bare, and +4 with the passivant. In HSE06's charge +4 the passivant has left the vacancy's neighbours, and bonds only to O268 and O83. The stack's own O268 lies within 1.2 Å of the vacant site, so that charge's energies and levels aren't those of an open vacancy. Bare: In r²SCAN charge +2 lies 0.78 eV lower, by its relaxation alone, once the defect has moved to a site nearby, which isn't counted here. With the passivant: In r²SCAN charge +4 lies 1.04 eV lower, by its relaxation alone, once the defect has moved to a site nearby, which isn't counted here. With the passivant: In HSE06 these atoms have left their sites in the clean stack, by up to 2.3 Å: in charge +4, O268. The energies and levels of such a charge include that rearrangement."}, {"member": "at a depth of 6.4 Å (O75, which was bonded to two In and two Zn)", "note": "At mid-gap HSE06 has the charge +2 when bare, and +4 with the passivant. In HSE06's charge +4 the passivant has left the vacancy's neighbours, and bonds only to O258 and O227. That charge's energies and levels are those of the open vacancy with the passivant beside it. Bare: In HSE06's charge +2 every held start rebonded, so that the defect left the site at which it was made, or spread into the glass. A level to a charge that stayed includes that rearrangement, which needn't be undone when the carrier returns. With the passivant: In HSE06 these atoms have left their sites in the clean stack, by up to 1.5 Å: in charge +2, In30. The energies and levels of such a charge include that rearrangement. With the passivant: In charge +2 the atoms ended in different forms in HSE06 and r²SCAN, so part of their difference is one of structure."}]}, {"quantity": "the level +4/+2 with the passivant, in eV over the valence edge of amorphous InGaZnO₄", "methods_and_checks": ["Plane-wave PAW DFT, with waves that fade out about a cutoff of 510 eV and end at 561, the one k-point (¼, ¼, ¼) and 0.01 eV of Gaussian smearing. The meta-GGA r²SCAN and the screened hybrid HSE06 each relaxed all the atoms, at a fixed lattice. The learned potential PET-MAD proposed the forms. Each defect is in its lowest held charge, and a group such as OH is whole unless a note says otherwise. A layer's band edges are calculated apart, in the same functional on a k-mesh, and lined up by the potential at its inner atoms. They are the bulk material's, and lack a thin layer's confinement, though a monolayer's are those of the lone sheet. A crystal's have r²SCAN's shift from spin–orbit coupling, which nothing else has, and a glass's lie in the tails of its bands. Against 10 measured activation energies of H₂'s reaction with dangling bonds and of the H's loss, with zero-point terms, HSE06 was 0.35 eV off on average (16% of their size). That missed our marks, but beat predicting no change between like cases. The others' mean misses were: HISS 0.36 eV (17%), r²SCAN 0.39 eV (18%). At the Si and Ge of a channel, its barriers counted from H₂ in the gas were on average 0.33 eV too low (21%), and its energies to free an H atom 0.48 eV too high (18%). Some of the measured barriers count from H₂ dissolved in the oxide, which could move that first error by 0.1 eV (6%) either way. Those are all in Si, SiGe, SiC or SiO₂, and no other material's, passivant's or step's energy was checked. r²SCAN's anharmonic X–H stretches were on average 2.6% from 12 measured ones, some of them on free surfaces. That failed our check, as it did no better between like cases than predicting no change. Against 10 measured levels of dangling bonds at Si and SiC under SiO₂, HSE06 was 0.58 eV off on average (28% of the gap). That failed our check, as it did no better between like cases than predicting no change. On Si its +1/0 levels were on average 0.31 eV too low (28%), and its 0/−1 levels 0.13 eV too high (12%). On SiC those of a C adatom over a second-layer C, which may not be the measured centre, were 2.01 eV too high (62%). Against 46 measured levels of main-group defects in bulk crystals, placed in the middle of such stacks' channels, HSE06 gave a value for 43, and was 0.13 eV off on average (7% of the gap). That missed our marks, but beat predicting no change between like cases. Against 24 measured levels of transition metals placed likewise, HSE06 was 0.18 eV off on average (13% of the gap). That passed our check. Against 9 measured levels in insulators, which are less surely assigned, HSE06 gave a value for 7, and was 0.54 eV off on average (8% of the insulator's calculated gap), mostly too low. That missed our marks, but beat predicting no change between like cases. Against 36 measured valence offsets at insulators, HSE06 was 0.73 eV off on average (36% of their size), mostly too low. That missed our marks, but beat predicting no change between like cases. HSE06's isotropic hyperfine couplings were a median of 22% from 9 measured ones. That missed our marks, but beat predicting no change between like cases. For amorphous Al₂O₃ on amorphous InGaZnO₄, the HSE06 barrier for holes from amorphous InGaZnO₄ into amorphous Al₂O₃, as a mean over its interfaces, is 1.21 eV (127%) under one laboratory's measurement, and has the opposite sign, so which side's band edge is the higher is probably wrong here."], "members": [{"member": "at a depth of 0.2 Å (O216, which was bonded to one Al, one Ga and one Zn)", "note": "In HSE06's charge +4 the passivant has left the vacancy's neighbours, and bonds only to O106 and O193. That charge's energies and levels are those of the open vacancy with the passivant beside it. Bare: In r²SCAN charge +2 lies 0.15 eV lower, by its relaxation alone, once the defect has moved to a site nearby, which isn't counted here. With the passivant: In HSE06 these atoms have left their sites in the clean stack, by up to 2.9 Å: in charge +4, Ga11. The energies and levels of such a charge include that rearrangement.", "HSE06": 2.2, "HISS": 2.72, "TASK": 1.33, "r²SCAN": 1.28}, {"member": "at a depth of 1.5 Å (O117, which was bonded to two In and one Ga)", "note": "In HSE06's charge +4 the passivant has left the vacancy's neighbours, and bonds only to O78 and O130. That charge's energies and levels are those of the open vacancy with the passivant beside it. In HSE06's charge +3 the passivant has left the vacancy's neighbours, and bonds only to O78 and O130. That charge's energies and levels are those of the open vacancy with the passivant beside it. Bare: In r²SCAN charge +2 lies 1.22 eV lower, by its relaxation alone, once the defect has moved to a site nearby, which isn't counted here. With the passivant: In HSE06's charge +4 the stack has rebonded well beyond the defect, and an atom over 5 Å away has moved by over 1 Å. Its energy and levels include that rearrangement."}, {"member": "at a depth of 2.4 Å (O74, which was bonded to two Ga and one Zn)", "note": "In HSE06's charge +4 the passivant has left the vacancy's neighbours, and bonds only to O268 and O83. The stack's own O268 lies within 1.2 Å of the vacant site, so that charge's energies and levels aren't those of an open vacancy. Bare: In r²SCAN charge +2 lies 0.78 eV lower, by its relaxation alone, once the defect has moved to a site nearby, which isn't counted here. With the passivant: In r²SCAN charge +4 lies 1.04 eV lower, by its relaxation alone, once the defect has moved to a site nearby, which isn't counted here. With the passivant: In HSE06 these atoms have left their sites in the clean stack, by up to 2.3 Å: in charge +4, O268. The energies and levels of such a charge include that rearrangement."}, {"member": "at a depth of 6.4 Å (O75, which was bonded to two In and two Zn)", "note": "In HSE06's charge +4 the passivant has left the vacancy's neighbours, and bonds only to O258 and O227. That charge's energies and levels are those of the open vacancy with the passivant beside it. Bare: In HSE06's charge +2 every held start rebonded, so that the defect left the site at which it was made, or spread into the glass. A level to a charge that stayed includes that rearrangement, which needn't be undone when the carrier returns. With the passivant: In HSE06 these atoms have left their sites in the clean stack, by up to 1.5 Å: in charge +2, In30. The energies and levels of such a charge include that rearrangement. With the passivant: In charge +2 the atoms ended in different forms in HSE06 and r²SCAN, so part of their difference is one of structure.", "HSE06": 2.45, "HISS": 2.88, "TASK": 1.78, "r²SCAN": 1.65}]}]}